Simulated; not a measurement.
{"formula": "AgRhMo2O8", "space_group": "P-3m1", "property": "orbital make-up of the electronic states", "method": {"name": "r²SCAN, with Löwdin's projections of the states", "program": "our DFT code", "known_error": "In our tests on 61 crystals, our DFT code and VASP agreed within 0.05 eV on a centre and 1 point on a share nine times in ten, but another choice of orbitals often changes a share by 10 to 60% of itself, and typically moves a centre by 0.1 eV, or by 0.3 for an early metal's d and 0.7 for a metal's p."}, "notes": ["Our DFT code projects the states on free atoms' orbitals, made orthogonal by Löwdin's method, and our own script averages over energy, so counts and shares are approximate.", "A shell's centre is the mean energy of the middle 80% of its filled states, over all its element's atoms, and its marks are the means around their 10% and 90% points. Its count includes its share of the bonds, so a formally empty shell has one too.", "What a shell has below the lowest energy that is counted, as in the 2s bands of N, O and F, is left out, so its count can be short.", "Energies are from the valence-band top, and states are counted down to −12 eV. A shell may have gaps between its marks, so its centre is a mean and needn't be a level. Weight in a distant band can pull a mark far out, and the centre too.", "The shares of the highest filled and the lowest empty state are means over any states that are degenerate with them. Those within 0.3 eV can differ, since a flatter band nearby can outweigh that state.", "The rest of the states lies in shells that aren't named, such as most elements' outer s, or in no orbital, as between the atoms. Most metals' empty p shells aren't projected on, so their neighbours' counts and shares take in part of that weight.", "The remaining notes are on the crystal's structure and ground state.", "r²SCAN puts Cu's and Ag's filled d levels too high, so such a compound's gap is typically 0.8 to 1.5 eV too narrow, and can close."], "values": {"filled_shells": {"Ag 4d": {"electrons_per_atom": 9.9, "centre_eV": -1.57, "lower_mark_eV": -3.2, "upper_mark_eV": -0.8}, "Rh 4d": {"electrons_per_atom": 7.1, "centre_eV": -2.6, "lower_mark_eV": -6.7, "upper_mark_eV": -0.2}, "Mo 4d": {"electrons_per_atom": 3.5, "centre_eV": -5.11, "lower_mark_eV": -6.7, "upper_mark_eV": -2.6}, "O 2p": {"electrons_per_atom": 4.8, "centre_eV": -3.74, "lower_mark_eV": -6.3, "upper_mark_eV": -1.4}}, "shares_within_0.3_eV_of_the_valence_band_top_percent": {"Rh 4d": 49, "O 2p": 37, "Ag 4d": 9, "Mo 4d": 3, "the rest": 2}, "shares_within_0.3_eV_of_the_conduction_band_bottom_percent": {"Rh 4d": 42, "Mo 4d": 24, "O 2p": 21, "the rest": 13}, "shares_of_the_highest_filled_state_percent": {"Rh 4d": 49, "O 2p": 37, "Ag 4d": 9, "Mo 4d": 3, "the rest": 2}, "shares_of_the_lowest_empty_state_percent": {"Rh 4d": 39, "Mo 4d": 29, "O 2p": 19, "the rest": 12}}, "structure": {"cell": {"a": 5.683, "c": 6.39}, "sites": [["Ag", "1a", 0, 0, 0], ["Rh", "1b", 0, 0, 0.5], ["Mo", "2d", "1/3", "2/3", 0.2257], ["O", "2d", "1/3", "2/3", 0.9572], ["O", "6i", 0.1607, 0.8393, 0.3119]], "relaxed_in": "r²SCAN", "starting_structure": "a calculated one from the Alexandria database"}, "ground_state": {"method": "r²SCAN", "program": "our DFT code", "energy_above_hull_meV_per_atom": 49, "magnetic_order": "none"}, "run_times": {"this_property": ["Our DFT code, r²SCAN single point with density of states (12 atoms, 100 k-points, 1,089-point k-mesh for the density of states): 11 s on 16 vCPUs (AMD EPYC)."]}}